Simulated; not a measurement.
{"formula": "SiC", "space_group": "F-43m", "property": "point defect", "of": {"defect": "Ga on Si's site"}, "method": {"name": "r²SCAN supercell at one k-point, searched from several starting structures in PBEsol, corrected for its size, and set against HSE06's band edges", "program": "VASP 6.6.1, with our DFT code for the band edges and the permittivity, and pydefect 0.10.1 for the correction", "known_error": "Twenty-four acceptors' levels were 0.26 eV from measured ones on average, and mostly too deep, and localised holes were up to 0.8 eV too deep; formation energies were 0.5 eV off for Schottky and Frenkel pairs, nearly all in halides, and a like calculation of neutral oxygen vacancies was 0.8 eV off."}, "notes": ["Charges from +1 to −1 were calculated, in a supercell of 72 atoms whose images lie 9.7 Å apart. There, at one mean-value k-point, away from Γ, VASP relaxed eight defect structures with PBEsol, and then, with r²SCAN, the best at each charge that the defect held. A relaxation stops, often at its first step in the second functional, once it is predicted to gain under 4 meV more in the first or 8 meV in the second, and that gain is counted. One that runs out of steps may have up to 50 meV left. The size correction (after Kumagai and Oba) uses a static permittivity of 9.8.", "Only the nearest neighbours are listed, so longer bonds may be left out.", "The remaining notes are on the crystal's structure and ground state.", "The gap in r²SCAN is typically 20 to 30% too narrow, by our tests."], "caution": "Some of these results are doubtful; see the notes after them.", "structure": {"cell": {"a": 4.356}, "sites": [["Si", "4a", 0, 0, 0], ["C", "4c", 0.25, 0.25, 0.25]], "relaxed_in": "r²SCAN", "starting_structure": "a measured one from the Crystallography Open Database"}, "values": {"host_band_gap_eV": 2.23, "stable_charges": [0, -1], "further_charges_may_be_stable": true, "transition_levels": [{"charges": "0/-1", "above_valence_band_eV": null, "below_conduction_band_eV": null}], "formation_energy_with_fermi_level_at_valence_band_top_eV": {"0": null, "-1": 2.87}, "formation_energy_with_fermi_level_in_mid_gap_eV": 1.76, "growth_for_these_energies": {"favours_the_defect": "most", "chemical_potentials_from_elements_at_0_K_eV": {"Ga": 0.0, "Si": -0.6}, "in_equilibrium_with": ["elemental C", "elemental Ga"]}, "unpaired_electrons": {"0": 1, "-1": 0}}, "ground_state": {"method": "r²SCAN", "program": "our DFT code", "energy_above_hull_meV_per_atom": 0, "magnetic_order": "none"}, "notes_on_the_results": {"notes": ["Aligned by the mean electrostatic potential, HSE06's valence-band top lies 0.50 eV below r²SCAN's, and its conduction-band bottom 0.01 eV above r²SCAN's, whose gap is 1.72 eV with the supercell's settings. Unless it is said below, a deep level stays put while those edges move, so its depth changes by that edge's shift.", "With r²SCAN, VASP also ran the states that are stable or nearly so in a larger supercell, of 144 atoms whose images lie 12.7 Å apart, but at a charge of 0, a carrier that was held in the first cell didn't stay localised there. So they all keep the first cell's energies, of which that state's is less sure than usual. In the larger cell the trapped hole kept 22% of its orbital on its leading atom, against 33% in the first. So it isn't settled that the hole traps itself, and its trapped structure may come from the first cell's small size.", "It isn't known whether the defect can turn positive.", "At a charge of −1, it has 4 C at 1.99 Å, where Si had 4 C at 1.89 Å. At a charge of 0 the defect has the localised hole. 33% of its orbital is on one C, with 14% on one Ga nearby. The C's 3 bonds to Si, of 1.84 Å, lengthen by 0.08 Å, and its bond to Ga, of 1.99 Å, lengthens by 0.22 Å.", "The following capture's numbers are only for information, and aren't settled, since the energy of one of its two charges isn't. At a charge of 0 the defect can capture an electron from the conduction-band bottom, which frees 1.96 eV. The atoms then move, by 1.7 amu^½ Å in mass-weighted distance, and give 0.91 eV to phonons, so the emission peaks at 1.05 eV. Of that relaxation, 0.11 eV is the correction for the cell's size, mostly for the ions' polarisation beyond it. The motion and its forces are only those within the cell. By the forces that set off that motion, the phonons' mean energy is 68 meV, and so the Huang–Rhys factor is 13. That makes the band 0.59 eV wide at half its height in the cold, and 0.63 eV at 300 K. The two states' parabolas cross 0.30 eV up, which is the classical barrier to capture without light. Any error in HSE06's gap passes into these energies.", "At a charge of 0 the hole was trapped only in the first supercell, so it may be shallow, and that charge's energy and levels aren't settled.", "These numbers aren't settled, and are only for information. With the Fermi level at the valence-band top, the formation energy came out at 2.61 eV at a charge of 0. A localised carrier's energy is from an orbital of the distorted cell without it, and moves with its band edge from r²SCAN to HSE06. Counted from the valence-band top, the runs put the level (0/−1) at 0.27 eV.", "The functionals r²SCAN and HSE06 agree that this defect can turn negative (an acceptor level), and that it is stable at a charge of 0 and −1. A level counts here however deep it is, and needn't dope the crystal. Further charges may be stable in each. The defect has no settled list of charges in DD-RSH-CAM. No level has a value in two of them. These results aren't independent: each hybrid starts from r²SCAN's structures and spins and tries no other charge, and r²SCAN takes HSE06's band edges.", "Across a series of dopants on Si's site in this crystal, r²SCAN, HSE06 and DD-RSH-CAM mostly agree on the trend of the levels that all three give as values. Among 16 dopants, 63 pairs of those levels have the same charges and lie at least 5% of the gap apart in some functional, and all three put 58 of these pairs in the same order. That leaves out any level that one of them doesn't settle, on which they may agree less. On whether a dopant can turn positive, negative, both or neither anywhere in the gap, they agree for 14 of the 20 whose stable charges all three give."]}, "run_times": {"this_property": ["Our DFT code, r²SCAN single point (2 atoms, 432 k-points): 3 s on 4 vCPUs (AMD EPYC).", "Our DFT code, HSE06 single point with band energies (2 atoms, 432 k-points, bands at 1 k-point): 4 s on 16 vCPUs (AMD EPYC).", "Our DFT code, r²SCAN single point with band energies (2 atoms, 10×10×10 k-mesh, bands at 4 k-points): 3 s on 4 vCPUs (AMD EPYC).", "Our DFT code, r²SCAN DFPT Γ-point phonons, permittivity and Born charges with their ground state (2 atoms, 432 k-points, further k-points of its own for the field's response): 5 s on 4 vCPUs (AMD EPYC).", "pydefect, finite-size charge corrections, 12 runs: 2 to 3 s each on 4 vCPUs, summing to 26 s.", "Its runs, timed or not, include those on the perfect crystal, and any on an element, but not those behind its hull of competing phases."]}}